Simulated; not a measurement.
{"formula": "Ag2SeO3", "space_group": "P2_1/c", "property": "point defect", "of": {"defect": "interstitial Li"}, "method": {"name": "r²SCAN supercell at one k-point, searched from several starting structures in PBEsol, corrected for its size, and set against HSE06's band edges", "program": "VASP 6.6.1, with our DFT code for the band edges and the permittivity, and pydefect 0.10.1 for the correction", "known_error": "This sort of defect wasn't checked systematically, but donors' levels deeper than 0.1 eV were 0.4 eV from measured ones on average, and anion vacancies' 0.6 eV; formation energies were 0.5 eV off for Schottky and Frenkel pairs, nearly all in halides, and a like calculation of neutral oxygen vacancies was 0.8 eV off."}, "notes": ["Charges from +1 to −1 were calculated, in a supercell of 96 atoms whose images lie 11.9 Å apart. There, at one mean-value k-point, away from Γ, VASP relaxed six defect structures with PBEsol, and then, with r²SCAN, the best at each charge that the defect held. A relaxation stops, often at its first step in the second functional, once it is predicted to gain under 4 meV more in the first or 8 meV in the second, and that gain is counted. One that runs out of steps may have up to 50 meV left. The size correction (after Kumagai and Oba) uses a static permittivity of 8.4 to 11.7 by axis.", "Only its likeliest places were calculated, so a lower one may have been missed. Only the nearest neighbours are listed, so longer bonds may be left out.", "The remaining notes are on the crystal's structure and ground state.", "r²SCAN puts Cu's and Ag's filled d levels too high, so such a compound's gap is typically 0.8 to 1.5 eV too narrow, and can close."], "caution": "Some of these results are doubtful; see the notes after them.", "values": {"stable_charges": null, "transition_levels": null, "formation_energy_with_fermi_level_at_valence_band_top_eV": null, "formation_energy_with_fermi_level_in_mid_gap_eV": null}, "structure": {"cell": {"a": 4.821, "b": 10.358, "c": 6.986, "beta": 89.7}, "sites": [["Ag", "4e", 0.2293, 0.0848, 0.1271], ["Ag", "4e", 0.2217, 0.7492, 0.0965], ["Se", "4e", 0.2515, 0.0924, 0.6578], ["O", "4e", 0.1034, 0.6064, 0.8557], ["O", "4e", 0.2739, 0.5347, 0.313], ["O", "4e", 0.3124, 0.2186, 0.812]], "relaxed_in": "r²SCAN", "starting_structure": "a calculated one from the Materials Project"}, "ground_state": {"method": "r²SCAN", "program": "our DFT code", "energy_above_hull_meV_per_atom": 0, "magnetic_order": "none"}, "notes_on_the_results": {"notes": ["The band edges are HSE06's, by our DFT code, 3.3 eV apart. Aligned by the mean electrostatic potential, HSE06's valence-band top lies 0.82 eV below r²SCAN's, and its conduction-band bottom 0.35 eV above r²SCAN's, whose gap is 2.18 eV with the supercell's settings. Unless it is said below, a deep level stays put while those edges move, so its depth changes by that edge's shift.", "The defect's levels aren't settled, since at a charge of +1, 0 and −1 the whole cell rearranged. Started from the same rearrangement, the perfect supercell gains nothing that matters in PBEsol, so the rearrangement is the defect's own, and reaches too far for this cell.", "The study goes on without counting those runs of the defect, so none of the numbers below is settled. That leaves no calculated state at a charge of 0 and −1, though one there may be stable. It may lie far lower, so any formation energy below may be far too high, and any charge beyond those that were calculated is a guess. As the Fermi level rises through the gap, the defect's charge goes from +1 to 0. (+1/0) isn't settled: at a charge of 0, the search for a trapped electron found only one that has at most a quarter of its orbital on any one atom, and whose depth this method can't give. Such a carrier can still be a small polaron that one atom shares with its neighbours. By r²SCAN or r²SCAN+rVV10, with the self-interaction taken out, most that we examined had over two thirds of their orbital on seven atoms. It isn't known whether the defect can turn negative.", "At a charge of +1, it has 4 O at 1.87 to 2.22 Å, and 2 Ag atoms have moved 0.9 to 1.0 Å away from it.", "Formation energy, not settled: 1.58 eV with the Fermi level in mid-gap (−0.09 eV at the valence-band top and 3.13 eV or less at the conduction-band bottom), with a chemical potential, counted from the element at 0 K, of −3.41 eV for Li, in equilibrium with elemental Ag, solid Ag₂Se from the Materials Project and solid Li₂SeO₃ (structure by analogy). By these energies the crystal can't form from O₂ at 1000 K and 1 bar (−1.10 eV for O), so the growth that needs the least of that gas is taken, whether or not it is the best. Where the energy is below zero, the defect would form until it had moved the Fermi level.", "At a charge of +1, 0 and −1 at least one starting structure didn't settle, or rearranged the whole cell, and is left out.", "These further numbers aren't settled. States at a charge of +1, 0 and −1 aren't counted, since the whole cell rearranged. If they are counted, then by r²SCAN's own states, at +1, 0 and −1, (+1/−1) lies 0.89 eV below the conduction-band bottom, the metastable (+1/0) lies 0.06 eV below the conduction-band bottom and the uncounted state at a charge of 0 misses being stable by 0.83 eV. A carrier in a wide orbital is counted from its band edge there, and moves with it from r²SCAN to HSE06. The energy of an electron in a wide orbital depends on the cell. At its one k-point, the perfect crystal's lowest empty level lies 0.18 eV above the conduction-band bottom. The formation energy in mid-gap is then 1.50 eV, under the conditions of growth that favour the defect most. At a charge of 0 the search for a trapped electron found one that is bound by 0.75 eV, but only 16% of it lies on its leading atom. The distortion that traps the electron costs 0.86 eV, so that its light would peak at 1.73 eV."]}, "run_times": {"this_property": ["Our DFT code, r²SCAN single point (24 atoms, 36 k-points): 17 s on 4 vCPUs (AMD EPYC).", "Our DFT code, HSE06 single point with band energies (24 atoms, 45 k-points, bands at 3 k-points): 5.8 min on 16 vCPUs (AMD EPYC).", "Our DFT code, r²SCAN single point with band energies (24 atoms, 72 k-points, bands at 4 k-points): 13 s on 16 vCPUs (AMD EPYC).", "Our DFT code, r²SCAN DFPT Γ-point phonons, permittivity and Born charges with their ground state (24 atoms, 48 k-points, further k-points of its own for the field's response): 2.4 min on 16 vCPUs (AMD EPYC).", "pydefect, finite-size charge corrections, 13 runs: 2 to 3 s each on 4 vCPUs (AMD EPYC), summing to 38 s.", "Its runs, timed or not, include those on the perfect crystal, and any on an element, but not those behind its hull of competing phases."]}}